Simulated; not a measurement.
{"formula": "Sc4CuAg3", "space_group": "P4/mmm", "property": "electron–phonon coupling and superconductivity", "method": {"name": "An attempt at harmonic phonons and their coupling to the electrons by linear response in r²SCAN, without spin–orbit coupling", "program": "dft", "known_error": "In our tests, several metals that have been made had an imaginary phonon in PBEsol, and of the 48 that didn't, three had one in r²SCAN."}, "structure": {"cell": {"a": 3.355, "c": 13.633}, "sites": [["Sc", "2g", 0, 0, 0.1143], ["Sc", "2g", 0, 0, 0.3719], ["Cu", "1c", 0.5, 0.5, 0], ["Ag", "1d", 0.5, 0.5, 0.5], ["Ag", "2h", 0.5, 0.5, 0.2437]], "relaxed_in": "r²SCAN", "starting_structure": "a calculated one from the Alexandria database"}, "values": {"electron_phonon_coupling_lambda": null, "superconducting_temperature_K": null}, "ground_state": {"method": "r²SCAN", "program": "dft", "energy_above_hull_meV_per_atom": 4, "magnetic_order": "none"}, "notes_on_the_results": {"notes": ["No value is given. In r²SCAN it has an imaginary harmonic phonon, of 3.2i meV at q = (0.5, 0.5, 0) in the reciprocal axes of the cell that is given. The crystal may distort, or be held by its atoms' own motion, or the functional may be wrong. A mode this small can also come from too few k-points. Over the two modes of that frequency, Cu has 88% of the atoms' mean square displacement. That displacement is 100% in the plane of a and b. Of the mean square motion between Cu and its nearest neighbours (Sc), 23% is along the bonds and the rest across them."]}, "run_times": {"this_property": ["r²SCAN single point, 2 runs (8 atoms): 25 s (64 k-points) and 64 s (576 k-points) on 4 vCPUs (Intel Xeon).", "r²SCAN relaxation (8 atoms, 256 k-points, 3 steps): 22 s on 4 vCPUs (Intel Xeon).", "r²SCAN DFPT electron–phonon coupling with its ground state, Boltzmann resistivity and Eliashberg equations, stopped early after an imaginary phonon (8 atoms, 128 k-points, 16-point q-mesh): 1.8 min on 60 vCPUs (Intel Xeon).", "Together these used 1.9 vCPU-hours."]}}